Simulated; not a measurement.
{"formula": "BaSb2", "space_group": "Pc", "property": "relaxed structure and formation energy", "method": {"name": "r²SCAN+rVV10", "program": "dft"}, "notes": ["A learned potential took the relaxation's first steps, and DFT finished it. No distortion of lower symmetry was looked for, except any that an order of spins or orbitals brings, so the crystal may be unstable against one.", "The values with spin–orbit coupling rest on a further run, with no atom moved. All the others leave it out.", "The hull is built from a list of measured and predicted phases of these elements, in the same method. Most of those were relaxed by a learned potential and then loosely by DFT, which in a few left the potential's cell as it was.", "A label such as Ba1 counts that element's sites, in the structure's order.", "The formation energy is relative to bcc Ba and rhombohedral Sb."], "caution": "Some of these results are doubtful; see the notes after them.", "structure": {"cell": {"a": 7.076, "b": 13.582, "c": 8.783, "beta": 128.5}, "sites": [["Ba", "2a", 0, 0.0705, 0], ["Ba", "2a", 0.305, 0.2165, 0.6606], ["Ba", "2a", 0.6082, 0.4301, 0.212], ["Sb", "2a", 0.0335, 0.3955, 0.7437], ["Sb", "2a", 0.1974, 0.4053, 0.3285], ["Sb", "2a", 0.4582, 0.0039, 0.9805], ["Sb", "2a", 0.6985, 0.1709, 0.5193], ["Sb", "2a", 0.737, 0.1684, 0.2057], ["Sb", "2a", 0.8619, 0.3327, 0.9495]], "relaxed_in": "r²SCAN+rVV10", "before_relaxation": {"source": "a guess, made by putting other elements into another crystal's structure, and relaxing or resizing it with learned potentials", "space_group": "Pc", "cell": {"a": 7.114, "b": 13.62, "c": 8.831, "beta": 127.89}, "sites": [["Ba", "2a", 0, 0.0655, 0], ["Ba", "2a", 0.3176, 0.2149, 0.6573], ["Ba", "2a", 0.6031, 0.4291, 0.2145], ["Sb", "2a", 0.0396, 0.3974, 0.7372], ["Sb", "2a", 0.1871, 0.4041, 0.3248], ["Sb", "2a", 0.4633, 0.0053, 0.9786], ["Sb", "2a", 0.7178, 0.1671, 0.5275], ["Sb", "2a", 0.7344, 0.1691, 0.2047], ["Sb", "2a", 0.8824, 0.3294, 0.9491]]}}, "values": {"formation_energy_eV_per_atom": -0.855, "energy_above_hull_meV_per_atom": 48, "cohesive_energy_eV_per_atom": 3.46, "band_gap_eV": 0.44, "gap_is_direct": false, "least_direct_gap_eV": 0.49, "density_g_per_cm3": 5.74, "volume_Å3_per_atom": 36.7, "magnetic_order": "none", "formation_energy_with_spin_orbit_eV_per_atom": -0.858, "band_gap_with_spin_orbit_eV": 0.38, "least_direct_gap_with_spin_orbit_eV": 0.44, "dimensions_of_bonding": 3, "is_polar": true, "nearest_neighbours_Å": {"Sb–Sb": 2.8, "Ba–Sb": 3.45}, "neighbours": {"Ba1": "10 Sb at 3.47 to 4.36 Å and 2 Ba at 4.25 and 4.33 Å [1 more Sb at 4.53 Å]", "Ba2": "9 Sb at 3.45 to 3.84 Å", "Ba3": "10 Sb at 3.55 to 4.24 Å [1 more Sb at 4.45 Å]", "Sb1, Sb2 and Sb6": "2 Sb at 2.80 to 2.86 Å (97 to 112° apart) and 4 Ba at 3.45 to 3.93 Å [more Sb from 3.61 Å]", "Sb3": "2 Sb at 2.81 and 2.82 Å (119° apart) and 6 Ba at 3.47 to 3.84 Å", "Sb4": "2 Sb at 2.81 and 2.93 Å (106° apart) and 6 Ba at 3.61 to 4.36 Å [3 more Sb at 3.61 to 4.26 Å]", "Sb5": "2 Sb at 2.82 and 2.93 Å (104° apart) and 5 Ba at 3.54 to 3.83 Å [1 more Sb at 3.65 Å]"}, "lowest_mixture_of_other_formulas": [{"formula": "Ba2Sb3", "space_group": "P2_1/c", "share_of_atoms": 0.556, "formation_energy_eV_per_atom": -1.057, "structure_is_from": "the Materials Project"}, {"formula": "BaSb3", "space_group": "C2/m", "share_of_atoms": 0.444, "formation_energy_eV_per_atom": -0.695, "structure_is_from": "the Materials Project"}], "energy_above_that_mixture_meV_per_atom": 41}, "measured": ["Measured on BaSb2 (P21/m): volume 35.13 Å³/atom (diffraction)."], "notes_on_the_results": {"notes": ["With a gap as narrow as this crystal's, r²SCAN+rVV10 can put the wrong valley lowest, as it does in Ge.", "The crystal lies 48 meV per atom above another structure of this formula, a measured one (COD 8100903) in space group P2_1/m. That structure has a formation energy of −0.903 eV per atom and 35.3 Å³ per atom, and is listed with 6 atoms in its primitive cell. On its own mesh of k-points, that structure's gap is zero in r²SCAN+rVV10.", "No moments survive from a start with parallel spins.", "The band gap is indirect, from a point near k = (0.41, 0, −0.11) to a point near k = (0.11, 0.17, −0.08). The least direct gap lies at a point near k = (0.06, 0, −0.07). Here k is in the reciprocal axes of the conventional cell.", "In r²SCAN+rVV10, a gap as narrow as this crystal's is often half the real one, or less."], "on_the_method": {"known_error": "On compounds with a large volume per atom in our tests, it missed measured formation enthalpies by 0.06 eV per atom and volumes by 1.7% on average. Its competing phases and elements may have used any of our builds. Put on one zero, their energies agreed within 0.13 meV per atom in nine of ten, but about one magnetic run in fifty ended in another state."}}, "run_times": {"relaxation_and_ground_state": ["The learned potential PET-MAD, first guess at the structure, which DFT may not use (18 atoms): 12 s on 4 vCPUs (AMD EPYC).", "r²SCAN+rVV10 single point (18 atoms, 20 k-points, spin-polarised): 9 s on 16 vCPUs (AMD EPYC).", "r²SCAN+rVV10 single point (18 atoms, 18 k-points): 27 s on 4 vCPUs (Intel Xeon).", "r²SCAN+rVV10 relaxation, 2 runs (18 atoms): 13 s (72 k-points, 2 steps) and 59 s (32 k-points, 8 steps) on 16 vCPUs.", "r²SCAN+rVV10 single point with band energies, 3 runs (18 atoms, 40 k-points): from 41 s (bands at 99 k-points) to 51 s (bands at 35 k-points) on 16 vCPUs (Intel Xeon), summing to 2.2 min.", "r²SCAN+rVV10+SOC single point with band energies (18 atoms, 18 k-points, bands at 16 k-points): 96 s on 16 vCPUs (Intel Xeon).", "Together these used 86 vCPU-minutes."]}}